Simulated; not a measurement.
{"formula": "Co2VGa", "space_group": "Fm-3m", "property": "relaxed structure and ground state", "method": {"name": "B3LYP", "program": "dft", "in_general": "The crystal is relaxed with density functional theory in a plane-wave PAW code, using B3LYP, a hybrid functional that was fitted to molecules, with a fifth of exact exchange, with spin. DFT starts from a learned potential's guess (PET-MAD or PET-OMat) where that lies near the starting structure, and from the starting structure too where the guess goes far. A few collinear magnetic orders are tried wherever a moment survives, and the relaxation keeps the starting symmetry unless such an order lowers it. All this is at 0 K, for perfectly ordered crystals, without zero-point energy, spin–orbit coupling, a Hubbard U or long-range dispersion forces. Here r²SCAN relaxes each crystal first and searches its magnetic orders. B3LYP then relaxes it again on a coarser k-mesh, and its energy is corrected to the usual mesh by the change that r²SCAN shows between the two. In HSE06, where we tested it, that leaves an error of about 2 meV per atom in an insulator, and up to 20 in a metal. Where both functionals give a crystal no moments and a gap of over 0.15 eV, and r²SCAN shows that the coarser mesh displaces its structure, that is corrected in the same way.", "caveats": ["In a magnetic alloy or element, B3LYP has several states of the d orbitals, and one of lower symmetry may lie below this one. In our tests in HSE06 one did in four of eight such metals, by 0.04 to 0.21 eV per atom. Opposed spins can themselves lower the symmetry and reach such a state, so the difference between the two orders may be off by as much.", "The hcp Co that was compared keeps the crystal's symmetry. In our tests in HSE06, a state of its d orbitals with lower symmetry lay up to 0.11 eV per atom below that, though still above fcc Co."]}, "notes": ["In a magnetic alloy or element, B3LYP has several states of the d orbitals, and one of lower symmetry may lie below this one. In our tests in HSE06 one did in four of eight such metals, by 0.04 to 0.21 eV per atom. Opposed spins can themselves lower the symmetry and reach such a state, so the difference between the two orders may be off by as much.", "B3LYP began from r²SCAN's result, and ran on a coarser k-mesh. Its energy is corrected to the usual mesh by the change that r²SCAN shows between the two, which in a metal leaves it uncertain by 5 to 20 meV per atom.", "The hcp Co that was compared keeps the crystal's symmetry. In our tests in HSE06, a state of its d orbitals with lower symmetry lay up to 0.11 eV per atom below that, though still above fcc Co."], "values": {"volume_Å3_per_atom": 12.22, "density_g_per_cm3": 8.1, "band_gap_eV": 0.0, "magnetic_order": "ferrimagnetic", "net_spin_moment_μB_per_formula_unit": 2.0, "largest_atomic_spin_moment_μB": 1.38}, "structure": {"cell": {"a": 5.805}, "sites": [["Co", "8c", 0.25, 0.25, 0.25], ["V", "4a", 0, 0, 0], ["Ga", "4b", 0.5, 0.5, 0.5]], "relaxed_in": "B3LYP", "starting_structure": "a measured one from the Crystallography Open Database", "before_relaxation": {"space_group": "Fm-3m", "cell": {"a": 5.782}, "sites": [["Co", "8c", 0.25, 0.25, 0.25], ["V", "4a", 0, 0, 0], ["Ga", "4b", 0.5, 0.5, 0.5]]}}, "measured": ["Measured at an unlisted temperature: a = 5.782 Å (Dopovidi Akademii Nauk Ukrains'koi RSR, page 1329, 1962; COD 1524871). The relaxed volume is 1.2% larger."], "notes_on_the_results": {"notes": ["Relaxed Co₂VGa: space group Fm-3m, 4 atoms in the primitive cell, 12.22 Å³ per atom, 8.10 g/cm³", "Neighbours: Co has 4 V at 2.51 Å, 4 Ga at 2.51 Å and 6 Co at 2.90 Å. V has 8 Co at 2.51 Å and 6 Ga at 2.90 Å. Ga has 8 Co at 2.51 Å and 6 V at 2.90 Å.", "Formation energy: −0.247 eV per atom, from ferromagnetic fcc Co (space group Fm-3m; B3LYP puts this form 191 meV per atom lower than hcp Co), bcc V (space group Im-3m) and α-Ga (space group Cmce).", "Magnetism: ferrimagnetic, with a net moment of 2.00 μB per formula unit (μ₀M = 0.477 T). The moments within atomic spheres, whose radii are about 0.4 of each atom's shortest bond and so grow with it, are Co 1.38, V −0.44 μB. r²SCAN searched the magnetic orders from eight collinear starts, and its best whose large Co spins aren't parallel was then relaxed in B3LYP too. In B3LYP that lies 40 meV per Co above the ferrimagnet that is given here, give or take 40 on these k-meshes. In r²SCAN itself, the best order with opposed spins lies 94 meV per Co above parallel spins.", "r²SCAN had relaxed the crystal to 11.69 Å³ per atom.", "Band gap (B3LYP): none, so it is a metal."]}, "run_times": {"this_calculation": ["r²SCAN single point, 15 runs: from 5 s (4 atoms, 6×6×6 k-mesh, spin-polarised) to 72 s (8 atoms, 864 k-points, spin-polarised) on 4 vCPUs (Intel Xeon), summing to 5.7 min.", "r²SCAN single point (16 atoms, 432 k-points, spin-polarised): 21 s on 16 vCPUs (Intel Xeon).", "r²SCAN relaxation (4 atoms, 9×9×9 k-mesh, spin-polarised, 5 steps): 13 s on 4 vCPUs (Intel Xeon).", "r²SCAN relaxation, 6 runs (spin-polarised): from 9 s (4 atoms, 17×17×17 k-mesh, 4 steps) to 29 s (16 atoms, 432 k-points, 5 steps) on 16 vCPUs, summing to 1.7 min.", "r²SCAN single point (4 atoms, 9×9×9 k-mesh, spin-polarised, light settings): 11 s on 4 vCPUs (Intel Xeon).", "B3LYP single point, 5 runs (spin-polarised): from 75 s (4 atoms, 8×8×8 k-mesh) to 2.5 min (8 atoms, 256 k-points) on 16 vCPUs, summing to 8.8 min.", "B3LYP single point, with its SCF unconverged, 2 runs (8 atoms, 256 k-points, spin-polarised): 69 s to 2.2 min each on 16 vCPUs (Intel Xeon).", "B3LYP relaxation, 2 runs (spin-polarised): 7.6 min (4 atoms, 8×8×8 k-mesh, 5 steps) and 15 min (8 atoms, 256 k-points, 7 steps) on 16 vCPUs (Intel Xeon).", "Together these used 10 vCPU-hours."]}}